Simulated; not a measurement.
{"formula": "AgInSeS", "space_group": "Cc", "property": "phonon spectrum", "method": {"name": "harmonic phonons by finite displacements in r²SCAN+rVV10", "program": "The DFT code for the forces and phonopy 4.13 for the dynamical matrices, with our own scripts for the force constants, their interpolation and the sums", "known_error": "In our tests of r²SCAN on insulators without moments, the highest optical frequency at Γ, without any longitudinal shift, was typically 1.3% from the measured one (91 crystals) and the entropy at 298 K 1.2% (62), with nine in ten within about 6 and 4%, but one soft polar mode was 30% too low. Those tests had phonopy's usual interpolation, and not this one, which hasn't been tested against measurement. It's least sure for the softest sound waves, which it can make too stiff or too soft, and so for the displacements, above all in layers, chains or molecules."}, "notes": ["The force constants are from frozen waves at 6 distinct wavevectors, on a superlattice that is at least 11 Å across.", "The LO–TO splitting is from Born charges and ε∞ found by perturbation theory with r²SCAN.", "The optical frequencies at Γ are without the shift of the longitudinal modes.", "The sums over the modes are given whether or not the crystal survives to each temperature, and leave out anharmonicity and thermal expansion.", "An instability between the calculated wavevectors could be missed, as could a weak one to a uniform strain.", "The Debye temperature is that of a Debye spectrum with the same mean frequency, and can lie far from the usual one, which rests on the sound waves.", "Wavevectors q are in the reciprocal axes of the conventional cell. After ≡ comes the shortest equivalent one.", "The remaining notes are on the crystal's structure and ground state.", "r²SCAN+rVV10 puts Cu's and Ag's filled d levels too high, so such a compound's gap is typically 0.6 to 1.1 eV too narrow, and can close."], "structure": {"cell": {"a": 8.453, "b": 8.481, "c": 7.111, "beta": 126.01}, "sites": [["Ag", "4a", 0, 0.1519, 0], ["In", "4a", 0.0113, 0.3753, 0.504], ["Se", "4a", 0.1328, 0.1187, 0.746], ["S", "4a", 0.1329, 0.3884, 0.2602]], "relaxed_in": "r²SCAN+rVV10", "starting_structure": "a calculated one from the Open Quantum Materials Database"}, "values": {"has_imaginary_modes": false, "highest_frequency_cm-1": 335, "optical_frequencies_at_gamma_cm-1": [22, 29, 48, 53, 66, 68, 109, 113, 139, 142, 154, 188, 203, 205, 208, 229, 233, 274, 289, 311, 319], "highest_longitudinal_frequency_at_gamma_cm-1": 335, "frequencies_at_zone_boundary_cm-1": {"q = (1/2, 1/2, 1/2)": [24, 31, 36, 44, 49, 54, 58, 63, 92, 101, 112, 123, 146, 150, 187, 208, 211, 212, 228, 232, 287, 291, 316, 325], "q = (0, 0, 1/2)": [25, 25, 40, 40, 43, 43, 49, 49, 94, 94, 121, 121, 150, 150, 197, 197, 218, 218, 230, 230, 285, 285, 321, 321], "q = (1, 0, 1/2)": [26, 26, 33, 33, 40, 40, 59, 59, 98, 98, 122, 122, 149, 149, 193, 193, 214, 214, 231, 231, 285, 285, 316, 316], "q = (1, 0, 0) ≡ (0, 1, 0)": [26, 29, 32, 34, 38, 39, 59, 60, 94, 108, 113, 128, 142, 152, 185, 208, 211, 215, 229, 231, 277, 292, 308, 324], "q = (1/2, 1/2, 0)": [27, 30, 36, 40, 50, 53, 63, 65, 88, 98, 109, 128, 142, 156, 192, 196, 214, 219, 229, 231, 282, 295, 311, 324]}, "dispersion_cm-1": {"(ζ, 0, 0)": {"ζ = 0": [0, 0, 0, 22, 29, 48, 53, 66, 67, 109, 114, 139, 142, 154, 191, 203, 208, 229, 229, 233, 282, 289, 311, 319], "ζ = 1/4*": [16, 17, 27, 28, 42, 52, 53, 65, 66, 107, 115, 136, 142, 155, 192, 198, 212, 227, 229, 232, 283, 290, 311, 320], "ζ = 1/2*": [25, 26, 33, 35, 42, 51, 61, 62, 83, 101, 116, 130, 143, 155, 191, 197, 214, 221, 229, 232, 282, 292, 310, 322], "ζ = 3/4*": [26, 29, 36, 38, 40, 44, 56, 60, 96, 100, 116, 128, 143, 153, 186, 206, 212, 216, 229, 231, 279, 292, 309, 323], "ζ = 1": [26, 29, 32, 34, 38, 39, 59, 60, 94, 108, 113, 128, 142, 152, 185, 208, 211, 215, 229, 231, 277, 292, 308, 324]}, "(0, ζ, 0)": {"ζ = 0": [0, 0, 0, 22, 29, 48, 53, 66, 68, 111, 113, 139, 142, 156, 188, 205, 207, 215, 233, 234, 274, 298, 311, 327], "ζ = 1/4*": [13, 19, 24, 30, 36, 48, 55, 66, 66, 110, 112, 137, 143, 155, 188, 205, 209, 214, 231, 234, 275, 298, 311, 327], "ζ = 1/2*": [23, 26, 30, 36, 47, 52, 61, 64, 68, 107, 111, 134, 143, 154, 186, 207, 210, 214, 229, 233, 277, 296, 310, 326], "ζ = 3/4*": [27, 28, 31, 35, 43, 45, 59, 62, 87, 106, 112, 130, 143, 153, 185, 209, 210, 214, 228, 232, 277, 294, 309, 324], "ζ = 1": [26, 29, 32, 34, 38, 39, 59, 60, 94, 108, 113, 128, 142, 152, 185, 208, 211, 215, 229, 231, 277, 292, 308, 324]}, "(0, 0, ζ)": {"ζ = 0": [0, 0, 0, 22, 29, 48, 53, 66, 67, 109, 114, 139, 148, 154, 189, 203, 208, 220, 229, 234, 275, 289, 319, 328], "ζ = 1/8*": [11, 12, 22, 23, 32, 48, 52, 65, 65, 110, 115, 137, 148, 154, 189, 202, 209, 220, 229, 233, 276, 289, 319, 328], "ζ = 1/4*": [20, 21, 28, 29, 43, 49, 53, 60, 61, 110, 117, 131, 148, 153, 192, 201, 213, 220, 229, 232, 279, 289, 319, 326], "ζ = 3/8*": [24, 25, 35, 36, 42, 45, 54, 54, 76, 106, 119, 125, 149, 151, 194, 199, 216, 220, 229, 231, 282, 287, 320, 324], "ζ = 1/2": [25, 25, 40, 40, 43, 43, 49, 49, 94, 94, 121, 121, 150, 150, 197, 197, 218, 218, 230, 230, 285, 285, 321, 321]}}, "density_of_states": {"bin_width_cm-1": 20, "percent_of_modes": [1, 16, 13, 5, 4, 8, 4, 8, 0, 6, 11, 9, 0, 1, 7, 4, 4]}, "mean_frequency_cm-1": 148, "mean_frequency_by_element_cm-1": {"Ag": 70, "In": 123, "Se": 148, "S": 251}, "debye_temperature_of_the_mean_frequency_K": 284, "widest_gap_cm-1": 40, "branch_groups": [{"branches": 14, "range_cm-1": [0, 156], "kinetic_energy_percent": {"Ag": 41, "In": 30, "Se": 24}}, {"branches": 6, "range_cm-1": [185, 234], "kinetic_energy_percent": {"Se": 44, "S": 31, "In": 21}}, {"branches": 2, "range_cm-1": [274, 298], "kinetic_energy_percent": {"S": 84, "In": 14}}, {"branches": 2, "range_cm-1": [308, 335], "kinetic_energy_percent": {"S": 88, "In": 12}}], "zero_point_energy_meV_per_atom": 27.5, "vibrational_free_energy_meV_per_atom": {"50 K": 26, "100 K": 19, "200 K": -8, "298 K": -45, "600 K": -203, "1000 K": -472}, "vibrational_entropy_J_per_K_mol_atoms": {"50 K": 8.8, "100 K": 18.3, "200 K": 32.0, "298 K": 41.1, "600 K": 58.0, "1000 K": 70.6}, "isochoric_heat_capacity_J_per_K_mol_atoms": {"50 K": 10.4, "100 K": 16.9, "200 K": 22.1, "298 K": 23.5, "600 K": 24.6, "1000 K": 24.8}, "isochoric_specific_heat_at_298_K_J_per_g_K": 0.282, "mean_on_site_force_constant_N_per_m": {"Ag": 49, "In": 148, "Se": 122, "S": 131}, "rms_displacement_along_one_axis_at_298_K_Å": {"Ag": 0.2, "In": 0.131, "Se": 0.139, "S": 0.138}, "rms_displacement_along_one_axis_at_0_K_Å": {"Ag": 0.058, "In": 0.044, "Se": 0.047, "S": 0.055}, "rms_displacement_by_axis_at_298_K_Å": {"Ag": {"a": 0.2, "b": 0.196, "c": 0.2}, "In": {"a": 0.133, "b": 0.134, "c": 0.128}, "Se": {"a": 0.135, "b": 0.132, "c": 0.157}, "S": {"a": 0.136, "b": 0.137, "c": 0.126}}}, "ground_state": {"method": "r²SCAN+rVV10", "program": "dft", "energy_above_hull_meV_per_atom": 5, "magnetic_order": "none"}, "notes_on_the_results": {"notes": ["For the interpolation, each force constant, apart from the dipoles' part, which is summed by Ewald's method, is shared among its pair's periodic images, with weights that fall as the seventh power of their distance, and the shares are then adjusted to meet Born and Huang's conditions of rotational invariance and zero stress. That leaves the modes at the superlattice's own wavevectors as they were calculated.", "The zone's boundary is listed only where a wave doubles the cell. The softest mode there has 54% of its kinetic energy on Ag, 23% on Se and 20% on In. Ag moves furthest.", "The dispersion's lines are in the reciprocal axes of the conventional cell, and run from Γ up to the wave that doubles the primitive cell. A point with * is interpolated, which is least sure for the lowest branches, and can make a real mode imaginary, or an imaginary one real. At ζ = 0 the longitudinal modes have their shift for that direction."]}, "run_times": {"this_property": ["r²SCAN+rVV10 single point, 111 runs: from 12 s (8 atoms, 256 k-points) to 75 s (16 atoms, 128 k-points) on 16 vCPUs, summing to 57 min.", "r²SCAN DFPT permittivity and Born charges with their ground state (8 atoms, 200 k-points, further k-points of its own for the field's response): 95 s on 16 vCPUs (AMD EPYC).", "phonopy, phonon spectrum and thermal properties from given force constants (8 atoms): 3 s on 4 vCPUs (Intel Xeon).", "phonopy, phonon spectrum and thermal properties from given force constants (8 atoms): 9 s on 1 vCPU (Intel Xeon).", "phonopy, phonon density of states from given force constants (8 atoms): 3 s on 1 vCPU (Intel Xeon).", "phonopy, phonon dispersion from given force constants (8 atoms): 1 s on 1 vCPU (Intel Xeon).", "Together these used 16 vCPU-hours."]}}